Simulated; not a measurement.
{"formula": "HfO2", "space_group": "Pca2_1", "property": "point defect", "of": {"defect": "Au on Hf's site"}, "method": {"name": "r²SCAN supercell at one k-point, searched from several starting structures in PBEsol, corrected for its size, and set against HSE06's band edges", "program": "VASP 6.6.1, with our DFT code for the band edges and the permittivity, and pydefect 0.10.1 for the correction", "known_error": "Twenty-nine levels of Ti to Cu, nearly all in tetrahedral semiconductors, were 0.2 eV from measured ones on average, but both in gaps of over 3.5 eV were 0.8 too high; formation energies were 0.5 eV off for Schottky and Frenkel pairs, nearly all in halides, and a like calculation of neutral oxygen vacancies was 0.8 eV off; those tests had no 4d or 5d guest."}, "notes": ["Charges from +1 to −3 were calculated, in a supercell of 96 atoms whose images lie 10.5 Å apart. There, at one mean-value k-point, away from Γ, VASP relaxed 46 defect structures with PBEsol, and then, with r²SCAN, the best at each charge that the defect held. A relaxation stops, often at its first step in the second functional, once it is predicted to gain under 4 meV more in the first or 8 meV in the second, and that gain is counted. One that runs out of steps may have up to 50 meV left. The size correction (after Kumagai and Oba) uses a static permittivity of 19 to 24 by axis.", "The band edges are HSE06's, by our DFT code, 6.1 eV apart. Aligned by the mean electrostatic potential, HSE06's valence-band top lies 0.71 eV below r²SCAN's, and its conduction-band bottom 0.47 eV above r²SCAN's, whose gap is 4.90 eV with the supercell's settings. These values leave out spin–orbit coupling, which narrows the ground state's gap by 0.05 eV. Unless it is said below, a deep level stays put while those edges move, so its depth changes by that edge's shift.", "Each charge's spin was chosen at a k-point that splits degenerate levels, and in PBEsol unless another came close there, so a higher one may be the true one. Only the nearest neighbours are listed, so longer bonds may be left out.", "Spin–orbit coupling is left out, though it is strong in the 5d shell of Au, so any level or spin that involves that shell is less sure.", "The remaining notes are on the crystal's structure and ground state.", "The gap in r²SCAN is typically 20 to 30% too narrow, by our tests."], "caution": "Some of these results are doubtful; see the notes after them.", "structure": {"cell": {"a": 5.247, "b": 5.031, "c": 5.06}, "sites": [["Hf", "4a", 0.0325, 0.233, 0], ["O", "4a", 0.133, 0.43, 0.3602], ["O", "4a", 0.2321, 0.9611, 0.7499]], "relaxed_in": "r²SCAN", "starting_structure": "a calculated one from the Materials Project"}, "values": {"stable_charges": null, "transition_levels": null}, "ground_state": {"method": "r²SCAN", "program": "our DFT code", "energy_above_hull_meV_per_atom": 20, "magnetic_order": "none"}, "notes_on_the_results": {"notes": ["The defect's levels aren't settled, since at a charge of +1 a run didn't finish or didn't settle.", "The study goes on without counting those runs of the defect, so none of the numbers below is settled. As the Fermi level rises through the gap, the defect's charge goes from +1 to 0, then −1, then −2, then −3. (+1/0) lies 1.34 eV above the valence-band top and 4.74 eV below the conduction-band bottom. (0/−1) lies 1.67 eV above the valence-band top and 4.41 eV below the conduction-band bottom. (−1/−2) lies 3.00 eV above the valence-band top and 3.09 eV below the conduction-band bottom. (−2/−3) lies 3.47 eV above the valence-band top and 2.62 eV below the conduction-band bottom.", "At a charge of −1, it has 4 O at 2.00 to 2.07 Å, where Hf had 7 O at 2.03 to 2.24 Å (of which 3 O are now 2.58 to 2.79 Å away), and lies 0.3 Å off the site, and one O atom has moved 0.8 Å away from the defect's site. At a charge of −2, with one unpaired electron and 54% of the atoms' spin on one Au, it has 4 O at 2.08 to 2.24 Å, where Hf had 7 O at 2.03 to 2.24 Å (of which 3 O are now 2.58 to 2.76 Å away), and lies 0.3 Å off the site, and one O atom has moved 0.8 Å away from the defect's site. At a charge of 0, with one unpaired electron and 71% of the atoms' spin on one O and one Au, it has 5 O at 2.02 to 2.25 Å, where Hf had 7 O at 2.03 to 2.24 Å (of which 2 O are now 2.54 to 2.73 Å away), and lies 0.3 Å off the site. At a charge of +1, it has 6 O at 2.01 to 2.10 Å, where Hf had 7 O at 2.03 to 2.24 Å (of which 1 O is now 2.90 Å away), and lies 0.3 Å off the site. At a charge of −3, it has 3 O at 2.07 to 2.25 Å, where Hf had 7 O at 2.03 to 2.24 Å (of which 4 O are now 2.64 to 3.48 Å away), and lies 1.0 Å off the site, and one O atom has moved 0.8 Å away from the defect's site.", "Formation energy, not settled: 2.39 eV with the Fermi level in mid-gap (2.47 eV at the valence-band top and −6.31 eV at the conduction-band bottom), under the conditions of growth that favour the defect most, with chemical potentials, counted from the elements at 0 K, of 0.00 eV for Au and −9.14 eV for Hf, in equilibrium with elemental Au and O₂ gas at 1000 K and 1 bar. Where the energy is below zero, the defect would form until it had moved the Fermi level.", "At a charge of −1 the defect can capture an electron from the conduction-band bottom, which frees 3.09 eV. Its luminescence isn't settled, since its levels aren't, so these numbers are only for information. The atoms then move, by 2.3 amu^½ Å in mass-weighted distance, and give 1.20 eV to phonons, so the emission peaks at 1.89 eV. Of that relaxation, 0.32 eV is the correction for the cell's size, mostly for the ions' polarisation beyond it. The motion and its forces are only those within the cell. By the forces that set off that motion, the phonons' mean energy is 70 meV, and so the Huang–Rhys factor is 17. That makes the band 0.68 eV wide at half its height in the cold, and 0.73 eV at 300 K. The two states' parabolas cross 0.74 eV up, which is the classical barrier to capture without light. Any error in HSE06's gap passes into these energies.", "At a charge of +1 at least one starting structure didn't settle, or rearranged the whole cell, and is left out. Where Au has a partly filled d or f shell, its levels are less sure, since r²SCAN misplaces such a shell.", "No functional gave this defect settled charges or levels, so there are none to compare. The defect wasn't calculated in DD-RSH-CAM.", "Across a series of dopants on Hf's site in this crystal, r²SCAN, HSE06 and DD-RSH-CAM mostly agree on the trend of the levels that all three give as values. Among 10 dopants, 29 pairs of those levels have the same charges and lie at least 5% of the gap apart in some functional, and all three put 26 of these pairs in the same order. That leaves out any level that one of them doesn't settle, on which they may agree less. On whether a dopant can turn positive, negative, both or neither anywhere in the gap, they agree for 10 of the 10 whose stable charges all three give.", "The remaining notes are on the crystal's structure and ground state.", "The crystal lies 20 meV per atom above another structure of this formula, a measured one (COD 1528988) in space group P2_1/c."]}, "run_times": {"this_property": ["Our DFT code, r²SCAN single point (12 atoms, 96 k-points): 13 s on 4 vCPUs (AMD EPYC).", "Our DFT code, HSE06 single point with band energies (12 atoms, 36 k-points, bands at 10 k-points): 60 s on 16 vCPUs (AMD EPYC).", "Our DFT code, r²SCAN single point with band energies (12 atoms, 128 k-points, bands at 4 k-points): 17 s on 4 vCPUs (AMD EPYC).", "Our DFT code, r²SCAN DFPT Γ-point phonons, permittivity and Born charges with their ground state (12 atoms, 96 k-points, further k-points of its own for the field's response): 32 s on 16 vCPUs (AMD EPYC).", "pydefect, finite-size charge corrections, 47 runs: 2 to 4 s each on 4 vCPUs, summing to 1.8 min.", "Its runs, timed or not, include those on the perfect crystal, and any on an element, but not those behind its hull of competing phases."]}}